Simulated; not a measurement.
{"formula": "LaFeSi2", "space_group": "Cmcm", "property": "surface energy and work function", "of": {"face": "(0 1 0)", "terminations": ["half a plane of La, with Si at 1.17 Å beneath it as cut", "half a plane of La, with Si at 1.36 Å beneath it as cut"]}, "method": {"name": "r²SCAN on a slab", "program": "dft", "known_error": "In our r²SCAN tests on four faces of Fe and Ni, work functions were 0.25 to 1.0 eV too low, and Fe's mean surface energy matched measurement; other magnets' are untested."}, "notes": ["The slab was started in the crystal's magnetic order, and no other was tried at the face.", "The surface stress is rough: in our test on one face of a metal, it went from 0.8 to 1.9 N/m with the mesh and the thickness.", "The moments are sizes, for each element's outermost atoms, however deep those lie. Each is within a sphere whose radius is about 0.4 of its atom's shortest bond, so a change in that bond at the face changes the value by that alone.", "The cut leaves half of one plane on each side, and a face that ends in a whole plane can have very different values.", "The cut breaks 28.9 La–Si (3.15 to 3.26 Å), 11.6 La–Fe (3.23 to 3.27 Å) and 5.8 Si–Si (2.54 Å) bonds per nm², for the two new faces together.", "The slab's two sides differ, so its energy and stress are their means, and any pair of numbers is in the order of the terminations.", "The slab is bare and stoichiometric. A learned potential (PET-OMat) chose its cut and starting positions, from which r²SCAN relaxed it, with its middle held. A reconstruction may have been missed, and no other thickness was tried.", "The remaining notes are on the crystal's structure and ground state.", "r²SCAN puts the magnetic metals Cr, Fe and Co too low in energy beside many of their compounds, so one that has been made can seem unstable, most of all where that element is among its competing phases.", "r²SCAN can give a metal moments that are too large, or that the real one lacks, and can choose the wrong order."], "caution": "The crystal's structure or ground state is in some doubt; see the notes after the results.", "values": {"mean_surface_energy_J_per_m2": 1.36, "work_function_eV": [2.15, 2.02], "mean_tensile_surface_stress_averaged_over_directions_N_per_m": 1.2, "outer_atoms_move_out_from_slab_middle_A": [{"La": -0.23}, {"La": -0.27}], "moment_within_spheres_of_topmost_atoms_μB": [{"Fe": 2.28}, {"Fe": 2.35}], "their_moment_within_spheres_in_the_crystal_μB": [{"Fe": 2.28}, {"Fe": 2.28}]}, "structure": {"cell": {"a": 4.224, "b": 17.22, "c": 4.091}, "sites": [["La", "4c", 0, 0.1051, 0.25], ["Fe", "4c", 0, 0.7498, 0.25], ["Si", "4c", 0, 0.3158, 0.25], ["Si", "4c", 0, 0.4632, 0.25]], "relaxed_in": "r²SCAN", "starting_structure": "a calculated one from the Materials Project", "slab": {"atoms": 64, "thickness_A": 17.2, "surface_cell": {"a": 5.93, "b": 11.67, "gamma": 91.8}}}, "ground_state": {"method": "r²SCAN", "program": "dft", "energy_above_hull_meV_per_atom": 3, "magnetic_order": "antiferromagnetic"}, "notes_on_the_results": {"notes": ["Another cut of this face gives 1.45 J/m², as the mean of its two sides.", "The remaining notes are on the crystal's structure and ground state.", "In its magnetic order, a distortion strains the crystal by up to 0.8%, which is averaged out in the structure that is given."]}, "run_times": {"this_property": ["The learned potential PET-OMat, first guess at the structure, which DFT may not use (16 atoms): 8 s on 4 vCPUs (AMD EPYC).", "The learned potential PET-OMat, screening and relaxations of candidate slabs, 4 runs: from 35 s (at most 96 atoms, 1 face) to 4.1 min (at most 96 atoms, 13 faces) on 16 vCPUs (AMD EPYC), summing to 6.6 min.", "r²SCAN relaxation in a fixed cell, 4 runs (spin-polarised, cell with vacuum): from 2.2 min (64 atoms, 15 k-points, 7 steps) to 7.5 min (64 atoms, 28 k-points, 6 steps) on 16 vCPUs (AMD EPYC), summing to 16 min.", "r²SCAN single point, 8 runs (spin-polarised): from 91 s (16 atoms, 700 k-points) to 15 min (80 atoms, 28 k-points, cell with vacuum) on 16 vCPUs (AMD EPYC), summing to 40 min.", "Together these used 17 vCPU-hours.", "These runs were for 4 cuts of its faces together."]}}